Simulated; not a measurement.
{"material": "MgPd on diamond(001)", "family": "contacts to diamond", "design": {"semiconductor": "diamond", "face": "(001)", "contact": "MgPd", "termination": null}, "name": "MgPd on diamond(001)", "semiconductor": "diamond", "semiconductor_face": "(001)", "contact": "MgPd", "contact_structure": "relaxed from COD 1538006", "contact_space_group": "Pm-3m", "spin": "none, so any magnetic order is left out", "terminating_element": null, "segregated_element": null, "method": "Periodic cells of alternating semiconductor and contact, each with two interfaces and its own orientation of the contact, which takes the strain. The learned potential PET-MAD chose each cell's endings and arrangement. Our DFT code then relaxed all but the semiconductor's middle in r²SCAN (PAW, 480 eV). A barrier joins r²SCAN's Fermi level to the bulk's HSE06 band edges through the electrostatic potential in that middle, with spin–orbit coupling in the valence edge. It and the interface energy are means of the cell's two interfaces. The interface energy is against the bulk semiconductor and the strained contact, whose strain energy is the learned potential's, at the chemical potentials given, which are in the middle of any range that is left free, and against the pure element for any added atoms. That with no reservoir has each cell at the potentials that favour it least, of those that the two crystals allow. A relaxation has settled once its forces are under 0.12 eV/Å and the next step promises under 0.03 eV, or once they are under 0.35 eV/Å and two steps have gained under 0.03 eV.", "check_against_measurements": {"summary": "This method failed its comparison with measurements on such contacts. Against published hole barriers of 38 contacts on bare or terminated diamond, it was 0.62 eV off (root mean square), and 0.31 eV too high on average. The difference between two contacts or terminations was 0.66 eV off, which ties with the 0.67 eV of predicting none. Compounds and interface energies are unchecked. That comparison came before terminated faces were made to keep their order, and a rerun of most of those cases was no better. The calculated gap is 5.30 eV, against a measured 5.47 (as quoted by Baumann and Nemanich, Journal of Applied Physics 83, 2072, 1998). So these values are this method's, and aren't known to be a real contact's.", "properties": {}}, "notes": ["with one cell, the barrier is that of the arrangement found, and another search could give a different one", "every interface is clean and at 0 K; the search lets the outer 3 to 4 Å of each crystal mix, which for a reactive metal can take up most or all of the contact, as that may be only 11 Å thick", "the search is short and can miss the lowest arrangement, and the barriers have no image lowering or band bending", "the k-mesh is shifted to leave out the zone's centre, so states at a band's very edge aren't sampled; a negative barrier means that the Fermi level lies in the band, and its size is rough", "VASP supplied the band edges' small steps from the k-mesh to the true extrema, and the spin–orbit shift"], "electron_barrier_eV": 4.37, "hole_barrier_eV": 0.93, "hse06_band_gap_eV": 5.3, "interface_energy_J_per_m2": 4.58, "interface_energy_with_no_reservoir_J_per_m2": 5.15, "values_are": "means over the cells", "cells_without_a_result": 0, "barrier_standard_error_eV": 0.14, "barrier_standard_error_is": "from the 0.14 eV by which such a contact's cells usually scatter", "chemical_potentials_against_the_elements_eV": {"C": 0.0, "Mg": -0.72, "Pd": -0.72}, "cells": [{"contact_face": "(100)", "contact_strains_percent": [0.9, 0.9], "area_angstrom2": 50.7, "formula": "C176Mg25Pd20", "electron_barrier_eV": 4.37, "hole_barrier_eV": 0.93, "interface_energy_J_per_m2": 4.58, "k_mesh": [4, 4, 1], "largest_force_eV_per_angstrom": 0.234, "relaxation_settled": true, "thickest_mixed_layer_angstrom": 0.0, "contact_atoms": 45, "contact_atoms_over_3.6_angstrom_from_the_semiconductors": 35, "structure_from_the_learned_potential": {"lattice_angstrom": [[5.035, 5.035, 0.0], [-5.035, 5.035, 0.0], [1.225, -2.521, 35.131]], "species": ["Mg", "Mg", "Mg", "Mg", "Mg", "Pd", "Pd", "Pd", "Pd", "Pd", "Mg", "Mg", "Mg", "Mg", "Mg", "C", "C", "C", "C", "C", "C", "C", "C", "C", "C", "C", "C", "C", "C", "C", "C", "C", "C", "C", "C", "C", "C", "C", "C", "C", "C", "C", "C", "C", "C", "C", "C", "C", "C", "C", "C", "C", "C", "C", "C", "C", "C", "C", "C", "C", "C", "C", "C", "C", "C", "C", "C", "C", "C", "C", "C", "C", "C", "C", "C", "C", "C", "C", "C", "C", "C", "C", "C", "C", "C", "C", "C", "C", "C", "C", "C", "C", "C", "C", "C", "C", "C", "C", "C", "C", "C", "C", "C", "C", "C", "C", "C", "C", "C", "C", "C", "C", "C", "C", "C", "C", "C", "C", "C", "C", "C", "C", "C", "C", "C", "C", "C", "C", "C", "C", "C", "C", "C", "C", "C", "C", "C", "C", "C", "C", "C", "C", "C", "C", "C", "C", "C", "C", "C", "C", "C", "C", "C", "C", "C", "C", "C", "C", "C", "C", "C", "C", "C", "C", "C", "C", "C", "C", "C", "C", "C", "C", "C", "C", "C", "C", "C", "C", "C", "C", "C", "C", "C", "C", "C", "C", "C", "C", "C", "C", "C", "Mg", "Mg", "Mg", "Mg", "Mg", "Pd", "Pd", "Pd", "Pd", "Pd", "Mg", "Mg", "Mg", "Mg", "Mg", "Pd", "Pd", "Pd", "Pd", "Pd", "Mg", "Mg", "Mg", "Mg", "Mg", "Pd", "Pd", "Pd", "Pd", "Pd"], "cartesian_positions_angstrom": [[-2.832, 6.072, -14.886], [3.236, 4.044, -14.868], [-0.811, 2.045, -14.842], [0.204, 5.055, -14.837], [1.225, 8.048, -14.836], [-0.837, 7.036, -13.366], [1.246, 3.085, -13.357], [-4.831, 5.046, -13.363], [-1.83, 4.096, -13.3], [2.224, 5.996, -13.247], [-0.789, 2.132, -11.717], [-2.938, 6.039, -11.695], [1.155, 8.001, -11.651], [3.431, 4.073, -11.558], [0.199, 5.026, -11.401], [-0.002, 8.345, -9.746], [0.015, 6.732, -9.73], [0.001, 3.328, -9.729], [-2.512, 6.774, -9.714], [0.01, 1.73, -9.712], [2.52, 3.308, -9.702], [-2.512, 3.256, -9.639], [2.523, 6.835, -9.621], [-1.246, 8.708, -8.92], [-1.256, 6.393, -8.934], [1.244, 8.731, -8.93], [1.264, 3.677, -8.921], [-1.24, 1.356, -8.918], [1.268, 1.367, -8.924], [-1.24, 3.693, -8.917], [1.255, 6.384, -8.912], [3.776, 5.035, -8.114], [-1.256, 5.043, -8.103], [-3.785, 5.045, -8.108], [1.272, 5.036, -8.105], [-1.252, 7.548, -7.906], [1.25, 7.564, -7.901], [1.261, 2.519, -7.891], [-1.24, 2.529, -7.89], [0.012, 5.048, -7.171], [-0.006, 10.069, -7.178], [2.524, 5.043, -7.17], [-2.518, 5.034, -7.181], [-0.001, 7.556, -7.062], [2.519, 7.562, -7.06], [2.524, 2.521, -7.055], [0.005, 2.522, -7.046], [-0.006, 6.288, -6.221], [-2.522, 6.278, -6.23], [2.52, 6.288, -6.224], [-0.001, 8.827, -6.225], [2.514, 3.801, -6.227], [-2.518, 3.796, -6.222], [0.003, 1.243, -6.223], [-0.003, 3.804, -6.222], [-3.774, 6.278, -5.335], [3.781, 6.279, -5.34], [1.257, 6.279, -5.343], [1.256, 3.796, -5.339], [-3.781, 3.794, -5.338], [-1.263, 8.83, -5.342], [-1.267, 6.281, -5.337], [-1.254, 3.795, -5.33], [1.258, 2.52, -4.456], [-1.257, 7.558, -4.459], [1.26, 7.552, -4.457], [-1.26, 2.515, -4.456], [-3.776, 5.035, -4.443], [3.776, 5.037, -4.444], [1.26, 5.039, -4.445], [-1.261, 5.04, -4.442], [0.0, 0.0, -3.561], [0.0, 2.518, -3.561], [-2.518, 2.518, -3.561], [-2.518, 5.036, -3.561], [2.518, 2.518, -3.561], [2.518, 5.036, -3.561], [0.0, 5.036, -3.561], [0.0, 7.553, -3.561], [0.0, 1.259, -2.67], [0.0, 3.777, -2.67], [-2.518, 3.777, -2.67], [-2.518, 6.294, -2.67], [2.518, 3.777, -2.67], [2.518, 6.294, -2.67], [0.0, 6.294, -2.67], [0.0, 8.812, -2.67], [-3.777, 3.777, -1.78], [1.259, 1.259, -1.78], [-1.259, 1.259, -1.78], [-1.259, 3.777, -1.78], [-1.259, 6.294, -1.78], [3.777, 3.777, -1.78], [1.259, 3.777, -1.78], [1.259, 6.294, -1.78], [-3.777, 5.036, -0.89], [1.259, 2.518, -0.89], [-1.259, 2.518, -0.89], [-1.259, 5.036, -0.89], [-1.259, 7.553, -0.89], [3.777, 5.036, -0.89], [1.259, 5.036, -0.89], [1.259, 7.553, -0.89], [-2.518, 2.518, 0.0], [-2.518, 5.036, 0.0], [0.0, 0.0, 0.0], [0.0, 2.518, 0.0], [0.0, 5.036, 0.0], [0.0, 7.553, 0.0], [2.518, 2.518, 0.0], [2.518, 5.036, 0.0], [-2.518, 3.777, 0.89], [-2.518, 6.294, 0.89], [0.0, 1.259, 0.89], [0.0, 3.777, 0.89], [0.0, 6.294, 0.89], [0.0, 8.812, 0.89], [2.518, 3.777, 0.89], [2.518, 6.294, 0.89], [-1.259, 1.259, 1.78], [-1.259, 3.777, 1.78], [-3.777, 3.777, 1.78], [1.259, 1.259, 1.78], [1.259, 3.777, 1.78], [1.259, 6.294, 1.78], [-1.259, 6.294, 1.78], [3.777, 3.777, 1.78], [-1.259, 2.518, 2.67], [-1.259, 5.036, 2.67], [-3.777, 5.036, 2.67], [1.259, 2.518, 2.67], [1.259, 5.036, 2.67], [1.259, 7.553, 2.67], [-1.259, 7.553, 2.67], [3.777, 5.036, 2.67], [0.0, 0.0, 3.561], [0.0, 2.518, 3.561], [-2.518, 2.518, 3.561], [-2.518, 5.036, 3.561], [2.518, 2.518, 3.561], [2.518, 5.036, 3.561], [0.0, 5.036, 3.561], [0.0, 7.553, 3.561], [-2.517, 3.761, 4.449], [2.517, 6.309, 4.451], [-0.006, 6.31, 4.45], [-0.001, 1.275, 4.449], [-0.0, 8.796, 4.449], [-2.516, 6.31, 4.45], [-0.002, 3.759, 4.45], [2.515, 3.76, 4.45], [1.255, 6.312, 5.335], [-1.259, 8.798, 5.339], [1.256, 3.756, 5.337], [1.26, 8.797, 5.336], [-1.262, 3.761, 5.34], [-1.26, 1.276, 5.34], [1.259, 1.275, 5.334], [-1.26, 6.307, 5.344], [1.253, 5.035, 6.163], [-3.775, 5.036, 6.166], [3.77, 5.038, 6.172], [-1.265, 5.033, 6.177], [-1.259, 2.518, 6.294], [1.257, 2.514, 6.293], [-1.263, 7.553, 6.291], [1.256, 7.553, 6.295], [2.498, 5.036, 7.005], [-5.027, 5.038, 7.001], [-2.525, 5.042, 7.018], [0.002, 5.032, 7.012], [-0.006, 2.52, 7.225], [2.516, 7.558, 7.225], [-2.516, 7.55, 7.22], [-0.004, 7.548, 7.225], [2.505, 3.863, 8.024], [0.005, 3.874, 8.041], [-0.001, 6.187, 8.035], [0.005, 1.168, 8.027], [-2.524, 3.881, 8.038], [0.018, 8.904, 8.034], [2.49, 6.203, 8.037], [-2.522, 6.202, 8.045], [3.776, 4.308, 8.732], [3.771, 5.759, 8.741], [-1.265, 5.819, 8.818], [-1.258, 4.245, 8.817], [-3.774, 4.256, 8.831], [1.269, 4.209, 8.847], [-3.788, 5.858, 8.845], [1.247, 5.819, 8.855], [1.424, 2.511, 10.521], [-0.397, 6.583, 10.694], [2.382, 5.487, 10.774], [-1.715, 3.533, 10.805], [-4.593, 4.643, 10.832], [3.45, 3.483, 12.373], [-0.603, 1.582, 12.416], [-2.564, 5.603, 12.484], [1.432, 7.567, 12.486], [0.389, 4.519, 12.488], [2.451, 5.533, 13.957], [1.429, 2.539, 13.958], [0.412, 9.6, 13.962], [-0.573, 6.563, 13.991], [-1.606, 3.554, 14.006], [1.43, 7.566, 15.58], [0.431, 4.546, 15.583], [-0.584, 1.528, 15.569], [3.443, 3.538, 15.566], [-2.606, 5.566, 15.583], [-0.586, 6.559, 17.126], [-1.592, 3.545, 17.126], [2.444, 5.554, 17.125], [1.427, 2.536, 17.126], [0.418, 9.58, 17.126], [1.429, 7.564, 18.673], [0.431, 4.545, 18.671], [-0.584, 1.526, 18.684], [3.443, 3.536, 18.688], [-2.606, 5.565, 18.67]]}, "structure_relaxed_in_r2scan": {"lattice_angstrom": [[5.035, 5.035, 0.0], [-5.035, 5.035, 0.0], [1.257, -2.524, 35.005]], "species": ["Mg", "Mg", "Mg", "Mg", "Mg", "Pd", "Pd", "Pd", "Pd", "Pd", "Mg", "Mg", "Mg", "Mg", "Mg", "C", "C", "C", "C", "C", "C", "C", "C", "C", "C", "C", "C", "C", "C", "C", "C", "C", "C", "C", "C", "C", "C", "C", "C", "C", "C", "C", "C", "C", "C", "C", "C", "C", "C", "C", "C", "C", "C", "C", "C", "C", "C", "C", "C", "C", "C", "C", "C", "C", "C", "C", "C", "C", "C", "C", "C", "C", "C", "C", "C", "C", "C", "C", "C", "C", "C", "C", "C", "C", "C", "C", "C", "C", "C", "C", "C", "C", "C", "C", "C", "C", "C", "C", "C", "C", "C", "C", "C", "C", "C", "C", "C", "C", "C", "C", "C", "C", "C", "C", "C", "C", "C", "C", "C", "C", "C", "C", "C", "C", "C", "C", "C", "C", "C", "C", "C", "C", "C", "C", "C", "C", "C", "C", "C", "C", "C", "C", "C", "C", "C", "C", "C", "C", "C", "C", "C", "C", "C", "C", "C", "C", "C", "C", "C", "C", "C", "C", "C", "C", "C", "C", "C", "C", "C", "C", "C", "C", "C", "C", "C", "C", "C", "C", "C", "C", "C", "C", "C", "C", "C", "C", "C", "C", "C", "C", "C", "Mg", "Mg", "Mg", "Mg", "Mg", "Pd", "Pd", "Pd", "Pd", "Pd", "Mg", "Mg", "Mg", "Mg", "Mg", "Pd", "Pd", "Pd", "Pd", "Pd", "Mg", "Mg", "Mg", "Mg", "Mg", "Pd", "Pd", "Pd", "Pd", "Pd"], "cartesian_positions_angstrom": [[-2.943, 6.114, -14.818], [3.172, 4.05, -14.81], [-0.904, 2.088, -14.77], [0.111, 5.082, -14.784], [1.138, 8.058, -14.767], [-0.939, 7.031, -13.266], [1.176, 3.149, -13.269], [-4.923, 5.067, -13.288], [-1.948, 4.163, -13.219], [2.165, 5.982, -13.182], [-0.897, 2.21, -11.656], [-3.156, 6.071, -11.597], [1.1, 7.96, -11.608], [3.457, 4.119, -11.458], [0.092, 5.05, -11.335], [-0.015, 8.36, -9.758], [0.01, 6.714, -9.755], [-0.009, 3.353, -9.755], [-2.507, 6.796, -9.653], [0.01, 1.707, -9.748], [2.502, 3.273, -9.652], [-2.518, 3.251, -9.623], [2.519, 6.827, -9.604], [-1.251, 8.714, -8.92], [-1.247, 6.382, -8.932], [1.234, 8.725, -8.93], [1.245, 3.689, -8.928], [-1.239, 1.346, -8.926], [1.247, 1.354, -8.927], [-1.251, 3.69, -8.919], [1.252, 6.383, -8.915], [3.776, 5.032, -8.116], [-1.263, 5.039, -8.114], [-3.784, 5.038, -8.118], [1.256, 5.035, -8.113], [-1.247, 7.547, -7.908], [1.24, 7.558, -7.901], [1.243, 2.521, -7.908], [-1.246, 2.523, -7.899], [-0.004, 5.035, -7.18], [-0.004, 10.073, -7.181], [2.515, 5.035, -7.185], [-2.522, 5.045, -7.186], [-0.005, 7.555, -7.056], [2.514, 7.558, -7.066], [2.515, 2.522, -7.074], [0.001, 2.517, -7.055], [0.004, 6.279, -6.228], [-2.518, 6.285, -6.234], [2.519, 6.279, -6.236], [0.001, 8.831, -6.228], [2.521, 3.794, -6.232], [-2.517, 3.802, -6.234], [-0.002, 1.242, -6.224], [0.001, 3.794, -6.226], [-3.775, 6.276, -5.343], [3.773, 6.28, -5.34], [1.264, 6.278, -5.34], [1.262, 3.792, -5.342], [-3.775, 3.794, -5.343], [-1.258, 8.828, -5.341], [-1.258, 6.278, -5.345], [-1.26, 3.798, -5.34], [1.26, 2.516, -4.457], [-1.259, 7.552, -4.456], [1.258, 7.555, -4.455], [-1.259, 2.521, -4.455], [-3.776, 5.036, -4.444], [3.776, 5.036, -4.444], [1.26, 5.034, -4.443], [-1.259, 5.04, -4.442], [0.0, 0.0, -3.561], [0.0, 2.518, -3.561], [-2.518, 2.518, -3.561], [-2.518, 5.036, -3.561], [2.518, 2.518, -3.561], [2.518, 5.036, -3.561], [0.0, 5.036, -3.561], [0.0, 7.553, -3.561], [0.0, 1.259, -2.67], [0.0, 3.777, -2.67], [-2.518, 3.777, -2.67], [-2.518, 6.294, -2.67], [2.518, 3.777, -2.67], [2.518, 6.294, -2.67], [0.0, 6.294, -2.67], [0.0, 8.812, -2.67], [-3.777, 3.777, -1.78], [1.259, 1.259, -1.78], [-1.259, 1.259, -1.78], [-1.259, 3.777, -1.78], [-1.259, 6.294, -1.78], [3.777, 3.777, -1.78], [1.259, 3.777, -1.78], [1.259, 6.294, -1.78], [-3.777, 5.036, -0.89], [1.259, 2.518, -0.89], [-1.259, 2.518, -0.89], [-1.259, 5.036, -0.89], [-1.259, 7.553, -0.89], [3.777, 5.036, -0.89], [1.259, 5.036, -0.89], [1.259, 7.553, -0.89], [-2.518, 2.518, 0.0], [-2.518, 5.036, 0.0], [0.0, 0.0, 0.0], [0.0, 2.518, 0.0], [0.0, 5.036, 0.0], [0.0, 7.553, 0.0], [2.518, 2.518, 0.0], [2.518, 5.036, 0.0], [-2.518, 3.777, 0.89], [-2.518, 6.294, 0.89], [0.0, 1.259, 0.89], [0.0, 3.777, 0.89], [0.0, 6.294, 0.89], [0.0, 8.812, 0.89], [2.518, 3.777, 0.89], [2.518, 6.294, 0.89], [-1.259, 1.259, 1.78], [-1.259, 3.777, 1.78], [-3.777, 3.777, 1.78], [1.259, 1.259, 1.78], [1.259, 3.777, 1.78], [1.259, 6.294, 1.78], [-1.259, 6.294, 1.78], [3.777, 3.777, 1.78], [-1.259, 2.518, 2.67], [-1.259, 5.036, 2.67], [-3.777, 5.036, 2.67], [1.259, 2.518, 2.67], [1.259, 5.036, 2.67], [1.259, 7.553, 2.67], [-1.259, 7.553, 2.67], [3.777, 5.036, 2.67], [0.0, 0.0, 3.561], [0.0, 2.518, 3.561], [-2.518, 2.518, 3.561], [-2.518, 5.036, 3.561], [2.518, 2.518, 3.561], [2.518, 5.036, 3.561], [0.0, 5.036, 3.561], [0.0, 7.553, 3.561], [-2.518, 3.761, 4.45], [2.52, 6.31, 4.451], [-0.003, 6.31, 4.452], [-0.002, 1.275, 4.451], [-0.004, 8.797, 4.452], [-2.518, 6.31, 4.451], [-0.001, 3.76, 4.452], [2.519, 3.761, 4.451], [1.259, 6.313, 5.335], [-1.261, 8.799, 5.346], [1.259, 3.756, 5.338], [1.257, 8.794, 5.336], [-1.262, 3.759, 5.343], [-1.26, 1.277, 5.345], [1.258, 1.279, 5.337], [-1.259, 6.309, 5.344], [1.257, 5.036, 6.162], [-3.775, 5.036, 6.163], [3.78, 5.038, 6.182], [-1.257, 5.033, 6.181], [-1.259, 2.519, 6.299], [1.258, 2.517, 6.298], [-1.257, 7.552, 6.296], [1.26, 7.553, 6.294], [2.501, 5.038, 7.01], [-5.016, 5.039, 7.015], [-2.531, 5.04, 7.014], [0.016, 5.032, 7.017], [-0.003, 2.521, 7.231], [2.515, 7.556, 7.232], [-2.514, 7.551, 7.226], [0.004, 7.551, 7.228], [2.512, 3.865, 8.026], [0.014, 3.869, 8.042], [0.012, 6.197, 8.03], [0.008, 1.172, 8.033], [-2.527, 3.875, 8.033], [0.024, 8.898, 8.041], [2.493, 6.205, 8.039], [-2.526, 6.204, 8.041], [3.78, 4.308, 8.718], [3.776, 5.768, 8.733], [-1.268, 5.79, 8.764], [-1.247, 4.279, 8.764], [-3.762, 4.226, 8.86], [1.271, 4.199, 8.866], [-3.782, 5.872, 8.866], [1.247, 5.846, 8.871], [1.346, 2.531, 10.447], [-0.322, 6.63, 10.573], [2.354, 5.433, 10.721], [-1.912, 3.548, 10.701], [-4.68, 4.725, 10.765], [3.419, 3.459, 12.295], [-0.696, 1.642, 12.328], [-2.606, 5.66, 12.381], [1.365, 7.581, 12.4], [0.313, 4.508, 12.378], [2.392, 5.535, 13.879], [1.365, 2.559, 13.896], [0.35, 9.637, 13.882], [-0.61, 6.562, 13.923], [-1.689, 3.591, 13.93], [1.37, 7.587, 15.498], [0.368, 4.55, 15.509], [-0.654, 1.566, 15.49], [3.392, 3.542, 15.491], [-2.661, 5.6, 15.508], [-0.629, 6.577, 17.059], [-1.666, 3.568, 17.059], [2.389, 5.568, 17.059], [1.369, 2.554, 17.059], [0.357, 9.611, 17.059], [1.372, 7.586, 18.621], [0.369, 4.549, 18.61], [-0.653, 1.565, 18.628], [3.393, 3.541, 18.629], [-2.66, 5.6, 18.611]]}}], "notes_on_the_results": {"notes": ["the search could add or remove atoms at the chemical potentials given, as if from a reservoir, and the interface energy includes what that gained; had the two crystals been their only source, with pure elements left over, the same cells would give 5.15 J/m², or less if those elements reacted in turn"]}, "run_times": ["structure search with the learned potential PET-MAD (221 atoms): 1,337 s on 16 vCPUs (AMD EPYC).", "r²SCAN relaxation in our DFT code (221 atoms): 605 s on 16 vCPUs (AMD EPYC).", "r²SCAN single point in our DFT code (221 atoms): 650 s on 16 vCPUs (AMD EPYC)."]}